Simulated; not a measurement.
{"formula": "Sc8AgGa2", "space_group": "C2/m", "property": "electric field gradients and quadrupole couplings", "method": {"name": "r²SCAN", "program": "dft", "known_error": "In our tests on 74 crystals, none a known magnet or with a U, 83 quadrupole couplings lay typically 10% from the measured ones, but small ones can be far off, and in four salts with nearly degenerate d orbitals Fe's Mössbauer splittings were mostly 1.6 to 3 times too large."}, "notes": ["The gradients are for atoms at rest. Vzz is the tensor's principal value of largest size. A coupling is the size of eQVzz/h, for the isotope's tabulated quadrupole moment Q (Stone, IAEA, INDC(NDS)-0833, 2021). A site's number counts its element's sites in the structure's order.", "The gradients are those of the magnetic state, whose order, uneven filling of the orbitals or slight distortion can give a site a gradient or an asymmetry that the structure's symmetry forbids. Where it makes a site's atoms differ, the largest is given. An NQR line leaves out the hyperfine field of that order, which would split it."], "caution": "Some of these results are doubtful; see the notes after them.", "values": {"sites": {"Sc1": {"Vzz_1e21_V_per_m2": -1.44, "asymmetry": 0.96, "isotope": "45Sc", "quadrupole_coupling_size_MHz": 7.66, "highest_NQR_line_MHz": 1.48}, "Sc2": {"Vzz_1e21_V_per_m2": -1.9, "asymmetry": 0.08, "isotope": "45Sc", "quadrupole_coupling_size_MHz": 10.1, "highest_NQR_line_MHz": 2.17}, "Sc3": {"Vzz_1e21_V_per_m2": -1.66, "asymmetry": 0.9, "isotope": "45Sc", "quadrupole_coupling_size_MHz": 8.82, "highest_NQR_line_MHz": 1.73}, "Sc4": {"Vzz_1e21_V_per_m2": 1.27, "asymmetry": 0.31, "isotope": "45Sc", "quadrupole_coupling_size_MHz": 6.75, "highest_NQR_line_MHz": 1.43}, "Ag": {"Vzz_1e21_V_per_m2": -3.59, "asymmetry": 0.99}, "Ga": {"Vzz_1e21_V_per_m2": 3.24, "asymmetry": 0.88, "Vzz_axis": "at 34° to its shortest bond (to Sc)", "isotope": "69Ga", "quadrupole_coupling_size_MHz": 13.4, "highest_NQR_line_MHz": 7.51}}}, "structure": {"cell": {"a": 17.139, "b": 4.605, "c": 6.367, "beta": 104.51}, "sites": [["Sc", "4i", 0.0933, 0, 0.4708], ["Sc", "4i", 0.1618, 0, 0.971], ["Sc", "4i", 0.2938, 0, 0.688], ["Sc", "4i", 0.4746, 0, 0.2344], ["Ag", "2a", 0, 0, 0], ["Ga", "4i", 0.3141, 0, 0.2664]], "relaxed_in": "r²SCAN", "starting_structure": "a calculated one from the Alexandria database"}, "ground_state": {"method": "r²SCAN", "program": "dft", "energy_above_hull_meV_per_atom": 80, "magnetic_order": "antiferromagnetic"}, "notes_on_the_results": {"notes": ["By Löwdin's projections, Ga's p orbital along the axis of Vzz holds 1.00 electrons, and the two across it 1.05 each on average. These counts move charge from anions to cations, so they compare only between sites with like neighbours, and to about 0.03 electron. In our tests an imbalance of under 0.2 electron followed the gradient poorly.", "At Sc1, Sc2, Sc3, Sc4 and Ag, a coarser mesh of k-points may change the gradient by up to a quarter, or by 0.04 × 10²¹ V/m² where it is small.", "Where the asymmetry is near 1, Vzz's sign and axis say little.", "The remaining notes are on the crystal's structure and ground state.", "DFT often gives a metal weak moments that the real one lacks, so this one's may not be real."]}, "run_times": {"this_property": ["r²SCAN single point with electric field gradients, 2 runs (22 atoms, spin-polarised): 3.2 min (192 k-points) and 4.0 min (384 k-points) on 16 vCPUs.", "r²SCAN single point (22 atoms, 192 k-points, spin-polarised): 3.6 min on 16 vCPUs (AMD EPYC).", "Together these used 2.9 vCPU-hours."]}}